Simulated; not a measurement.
{"formula": "Na4Y3ScTe8", "space_group": "R-3m", "property": "orbital make-up of the electronic states", "method": {"name": "r²SCAN+rVV10, with Löwdin's projections of the states", "program": "our DFT code", "known_error": "In our tests on 61 crystals, our DFT code and VASP agreed within 0.05 eV on a centre and 1 point on a share nine times in ten, but another choice of orbitals often changes a share by 10 to 60% of itself, and typically moves a centre by 0.1 eV, or by 0.3 for an early metal's d and 0.7 for a metal's p."}, "notes": ["Our DFT code projects the states on free atoms' orbitals, made orthogonal by Löwdin's method, and our own script averages over energy, so counts and shares are approximate.", "A shell's centre is the mean energy of the middle 80% of its filled states, over all its element's atoms, and its marks are the means around their 10% and 90% points. Its count includes its share of the bonds, so a formally empty shell has one too.", "Energies are from the valence-band top, and states are counted down to −17 eV. A shell may have gaps between its marks, so its centre is a mean and needn't be a level. Weight in a distant band can pull a mark far out, and the centre too.", "The shares of the highest filled and the lowest empty state are means over any states that are degenerate with them. Those within 0.3 eV can differ, since a flatter band nearby can outweigh that state.", "The rest of the states lies in shells that aren't named, such as most elements' outer s, or in no orbital, as between the atoms. Most metals' empty p shells aren't projected on, so their neighbours' counts and shares take in part of that weight.", "The d shells of Y and Sc are wide enough to take in part of the neighbours' states, so their weight in the filled states can be too high.", "These states are calculated without spin–orbit coupling, which would split Te 5p.", "The remaining notes are on the crystal's structure and ground state.", "The gap in r²SCAN+rVV10 is typically 20 to 30% too narrow, by our tests.", "With spin–orbit coupling a gap in r²SCAN+rVV10 is usually too narrow, so it needn't be nearer the real one than the gap without."], "structure": {"cell": {"a": 8.708, "c": 22.271}, "sites": [["Na", "3a", 0, 0, 0], ["Na", "9e", 0.5, 0, 0], ["Y", "9d", 0.5, 0, 0.5], ["Sc", "3b", 0, 0, 0.5], ["Te", "6c", 0, 0, 0.2458], ["Te", "18h", 0.1617, 0.8383, 0.5769]], "relaxed_in": "r²SCAN+rVV10", "starting_structure": "a calculated one from the Alexandria database"}, "values": {"filled_shells": {"Y 4d": {"electrons_per_atom": 1.8, "centre_eV": null, "lower_mark_eV": null, "upper_mark_eV": -1.2}, "Sc 3d": {"electrons_per_atom": 1.6, "centre_eV": -2.0, "lower_mark_eV": null, "upper_mark_eV": -1.2}, "Te 5s": {"electrons_per_atom": 1.7, "centre_eV": -10.37, "lower_mark_eV": -10.8, "upper_mark_eV": -9.7}, "Te 5p": {"electrons_per_atom": 4.8, "centre_eV": -1.94, "lower_mark_eV": -3.2, "upper_mark_eV": -0.8}}, "shares_within_0.3_eV_of_the_valence_band_top_percent": {"Te 5p": 95, "Y 4d": 3, "Sc 3d": 1, "the rest": 1}, "shares_within_0.3_eV_of_the_conduction_band_bottom_percent": {"Sc 3d": 44, "Y 4d": 40, "Te 5p": 7, "the rest": 9}, "shares_of_the_highest_filled_state_percent": {"Te 5p": 99, "the rest": 1}, "shares_of_the_lowest_empty_state_percent": {"Y 4d": 49, "Sc 3d": 36, "Te 5p": 6, "the rest": 8}}, "ground_state": {"method": "r²SCAN+rVV10", "program": "our DFT code", "energy_above_hull_meV_per_atom": 6, "magnetic_order": "none"}, "notes_on_the_results": {"notes": ["Part of Y 4d lies far down, among the s bands, which pull its lower mark down to −8.9 eV, and can pull its centre too, which comes out at −2.63 eV, so neither is given as a value.", "Part of Sc 3d lies far down, among the s bands, which pull its lower mark down to −6.1 eV, so that isn't given as a value."]}, "run_times": {"this_property": ["Our DFT code, r²SCAN+rVV10 single point with density of states (16 atoms, 4×4×4 k-mesh, 8×8×8 k-mesh for the density of states): 66 s on 16 vCPUs (Intel Xeon)."]}}